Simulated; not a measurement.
{"film": "amorphous In–Ga oxide (In:Ga = 1:1)", "defect": "one added H", "method": "Plane-wave PAW DFT in VASP 6.6.1, with the potentials In_d, Ga_d_GW, Zn, O and H, at 450 eV, in a periodic amorphous cell of about 72 metal atoms, made self-consistent at the one k-point (¼, ¼, ¼). Each run begins with a rough one in PBEsol, which in a charged cell gives a BRMIX warning, as it starts from neutral atoms. Every run is a single point at a structure that r²SCAN relaxed in our DFT code, in a cell that a learned potential had quenched. A defect's structure is a minimum from a search about one site. It needn't be the lowest there, nor its charge the stable one. The cell has one defect for about 100 O, and a uniform background cancels any charge. Its O are matched to the perfect film's by the least movement, which also names any vacant site, and a distance from the defect is from the nearest of that site and its H. r²SCAN and LAK are meta-GGAs, and HSE06 is a screened hybrid. A quadrupole coupling, as NMR sees it, is C_Q = eQV_zz/h, where V_zz is the largest principal value in size of the electric field gradient at the nucleus, with the atoms at rest and no spin. η is that tensor's asymmetry, from 0 to 1, and near 1 the sign of C_Q means little. Q is 2.85783 for ²H, −25.58 for ¹⁷O, 772 for ¹¹⁵In, 107 for ⁷¹Ga and 122 for ⁶⁷Zn, in mb (Pyykkö, Mol. Phys. 116, 1328, 2018), the last good to 8%. The cores are frozen, so their polarisation is left out. The atoms described are any H, any hydroxyl's O, the nearest metal to any H on metal and, where electrons are trapped, the nearby metal or pair of metals whose spheres gain most s electrons in r²SCAN. Beside an H, those must also match the metals that hold the electrons in our DFT code. If that leaves no O or no metal, the most changed one is added, which is that within 4 Å whose 1s level the defect moves most, up or down. In, Ga and Zn count as bonded to O within 2.65, 2.35 and 2.5 Å, and to H within 2.45, 2.2 and 2.25, and H to O within 1.3.", "film's_making": "The film is modelled by 8 cubic, periodic and stoichiometric cells of 180 atoms, with no surface and no hydrogen of their own. A learned potential cooled each from a melt, at 10 K/ps from 1,900 to 700 K, at no pressure. r²SCAN relaxed the cells to zero pressure, though a cube keeps a shear stress of about 1 GPa, and aged them: it put a vacancy (neutral, and +2) or a proton at each O, or a hydride beside each metal atom, relaxed, undid that and relaxed again, and kept any form that was over 0.04 eV lower with no O–O or metal–metal bond. A wider search can still find lower ones. A sputtered or ALD film isn't made so, and its structure may differ.", "known_errors": "Against PySCF's r²SCAN with all electrons in 11 small molecules, the gradients at In, Ga and Zn were on average 10 to 12% too small with the usual potentials, and 2 to 4% with semicore ones, which free the next s and p shells. With either they were about 4% too small at O, and 3% too large at H. In four cells of amorphous InGaZnO₄, semicore potentials raised In's by 10%, Ga's by 9% and Zn's by 4%. No value here is corrected for that. In five defects' cells with the usual potentials, a cutoff of 600 eV or four k-points moved an element's in r²SCAN by under 1% on average. No larger cell was tried, and no second code has repeated a film.", "lab_check": "Against seven measured couplings of Zn, Ga and O in crystalline oxides and hydroxides, r²SCAN's median miss was 20%, which misses our bar of 15%, LAK's 20% and HSE06's 18%. r²SCAN's were 20 to 26% too small at three Ga, 43% at the one Zn, and up to 17% too large at three O. With semicore potentials, which we tried afterwards, its median miss was 18%. We found none at In or H, or in a film.", "series": "Quadrupole couplings: added H atoms in amorphous In–Ga oxide (In:Ga = 1:1)", "cell": {"name": "cell 7, site 74", "atoms_with_no_defect": "In36 Ga36 O108", "side_Å": 13.26, "film's_density_g/cm³": 6.02}, "charge": "−1", "hydrogen_is": "H on metal", "atoms_within_4_Å_of_the_defect_or_described_below,_by_their_numbers_in_this_cell,_xyz_in_Å": "H 180: 0.00 0.00 0.00; Ga 36: -0.26 0.76 -1.41; In 11: 0.78 -1.39 1.27; O 88: -0.71 -0.30 2.28; O 165: -2.17 0.76 -0.73; O 124: 1.64 1.14 -1.46; O 141: 1.40 -2.02 -0.82; Ga 43: 2.44 -0.43 -0.95; In 13: -2.47 -0.52 0.93; O 122: 2.60 -0.29 0.90; O 89: -0.22 -0.51 -2.72; O 79: -1.07 -2.51 0.92; O 75: -0.91 2.72 1.38; Ga 58: -1.18 1.44 2.67; Ga 70: 0.20 -2.35 -2.32; O 175: -0.76 2.41 -2.22; In 6: -2.22 2.96 -0.16; O 102: -1.57 -2.86 -1.96; O 97: 1.75 3.28 0.93; O 120: -2.95 1.13 2.20; In 31: 2.80 2.68 -0.70", "about_this_form": ["This form came from a search for H on metal, which usually isn't the lowest at this charge: in r²SCAN a hydroxyl beside a metal–metal bond is often lower."], "nuclei": [{"nucleus": "²H of atom 180", "is": "an H on metal", "neighbours_(and_how_many_O_each_metal_has)": "Ga at 1.62 Å (4 O), In at 2.04 Å (5 O); nearest O at 2.41 and 2.42 Å", "C_Q_MHz": {"r²SCAN": 0.08, "LAK": 0.084, "HSE06": 0.082}, "η": {"r²SCAN": 0.16, "LAK": 0.17, "HSE06": 0.14}}, {"nucleus": "¹⁷O of atom 124", "is": "the most changed O within 4 Å", "neighbours_(and_how_many_O_each_metal_has)": "Ga at 1.83 Å (4 O), Ga at 1.94 Å (4 O), In at 2.08 Å (5 O)", "from_the_defect_Å": 2.47, "in_the_perfect_film": "Ga at 1.84 Å (4 O), Ga at 1.84 Å (4 O), In at 2.11 Å (5 O)", "moved_from_there_Å": 0.36, "in_the_perfect_film_in_r²SCAN": {"C_Q_MHz": 5.95, "η": 0.53}, "C_Q_MHz": {"r²SCAN": 5.52, "LAK": 5.1, "HSE06": 5.76}, "η": {"r²SCAN": 0.13, "LAK": 0.17, "HSE06": 0.11}}, {"nucleus": "⁷¹Ga of atom 36", "is": "the nearest metal to an H on metal", "neighbours": "O at 1.82, 1.91, 1.94 and 2.03 Å; H at 1.62 Å; nearest metal Ga at 2.99 Å", "from_the_defect_Å": 1.62, "in_the_perfect_film": "O at 1.79, 1.84, 1.84 and 1.86 Å; nearest metal Ga at 3.07 Å", "moved_from_there_Å": 0.26, "in_the_perfect_film_in_r²SCAN": {"C_Q_MHz": 18.7, "η": 0.34}, "C_Q_MHz": {"r²SCAN": -10.4, "LAK": -10.4, "HSE06": -10.5}, "η": {"r²SCAN": 0.33, "LAK": 0.32, "HSE06": 0.35}}], "other_atoms_within_4_Å": {"columns": "the atom (and its neighbours), its distance from the defect in Å, C_Q in MHz in the perfect film in r²SCAN, the same here in r²SCAN, LAK and HSE06, and η here in r²SCAN", "rows": ["In 11 (5 O and 1 H, was 5 O) 2.04 -169 184 180 194 0.67", "O 88 (In2Ga) 2.41 4.43 3.71 3.46 3.91 0.85", "O 165 (In3Ga) 2.42 -2.62 1.47 1.28 1.60 0.16", "O 141 (In2Ga2, was InGa2) 2.59 3.72 -2.01 -1.93 -2.07 0.50", "Ga 43 (4 O) 2.66 -19.2 25.2 25.3 26.1 0.53", "In 13 (6 O) 2.69 212 186 184 195 0.86", "O 122 (InGa2) 2.77 5.24 5.29 4.93 5.51 0.63", "O 89 (InGa2) 2.78 4.86 5.07 4.69 5.33 0.10", "O 79 (In2Ga2) 2.88 -2.86 -2.56 -2.43 -2.63 0.47", "O 75 (In2Ga) 3.19 4.89 5.15 4.71 5.43 0.61", "Ga 58 (4 O) 3.25 19.1 18.9 18.9 19.6 0.28", "Ga 70 (5 O) 3.31 12.7 11.9 12.0 12.4 0.51", "O 175 (In2Ga2, was InGa2) 3.36 4.69 4.48 4.27 4.62 0.52", "In 6 (6 O) 3.71 -500 -424 -422 -449 0.19", "O 102 (In2Ga2) 3.81 3.48 3.62 3.33 3.84 0.51", "O 97 (In3) 3.83 4.16 4.37 3.99 4.59 0.53", "O 120 (In2Ga, was In3Ga) 3.85 3.71 4.63 4.34 4.85 0.14", "In 31 (5 O) 3.94 -278 -240 -238 -255 0.43"]}, "run_times": ["r²SCAN ground state, with core levels and field gradients, in VASP, 2 runs (180 to 181 atoms): 462 to 663 s each on 16 vCPUs (AMD EPYC, Intel Xeon).", "LAK ground state, with core levels and field gradients, in VASP (181 atoms): 707 s on 16 vCPUs (Intel Xeon).", "HSE06 ground state, with core levels and field gradients, in VASP (181 atoms): 3,549 s on 16 vCPUs (AMD EPYC)."]}